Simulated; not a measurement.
{"property": "capture of carriers at a defect's level", "host": "Hf₀.₅Zr₀.₅O₂ in hafnia's polar orthorhombic form, with Hf and Zr in alternate (001) planes", "formula": "HfZrO4", "space_group": "Pc", "defect": "Al on a site of Zr", "symbol": "Al_Zr", "level": "(0/-1)", "series": ["Capture at the levels of Al_Zr in Hf₀.₅Zr₀.₅O₂ in hafnia's polar orthorhombic form, with Hf and Zr in alternate (001) planes", "Capture at the (0/-1) level of Al_Zr in Hf₀.₅Zr₀.₅O₂ in hafnia's polar orthorhombic form, with Hf and Zr in alternate (001) planes, alone and with a neighbouring defect", "Capture at the (0/-1) level of defects on a site of Zr in Hf₀.₅Zr₀.₅O₂ in hafnia's polar orthorhombic form, with Hf and Zr in alternate (001) planes", "Capture at the (0/-1) level of Al on a cation's site, in several hosts"], "method": "Every value is calculated by DFT, and not measured, in our plane-wave PAW DFT code. Each is under its method's name: the screened hybrid HSE06; DD-r²SCAN, which is r²SCAN with a share of 1/ε∞ = 0.205 of unscreened exact exchange; the middle-range hybrid HISS; or plain r²SCAN, whose gap is too narrow. The cell has 144 sites, on r²SCAN's lattice, with one mean-value k-point and smooth cutoffs centred on 510 eV (HSE06 and HISS) and 540 eV (DD-r²SCAN and r²SCAN). Each charge's start came from a search of many sites, shapes and spins in r²SCAN and HSE06, on an earlier build. HSE06 relaxed those starts. To find two states that a downhill path joins, one charge's structure is then given the other charge and relaxed. Each method relaxed both states at those spins, and followed each along the line through the minima, with closed shells kept unpolarised. Lower electronic states were searched for at both minima's structures, and not at the other points. The points take a looser SCF tolerance than the default, which moved a test's energy by under 0.2 meV. Where the carrier leaves its orbital on the defect, the difference of the two curves is extended as a straight line. Levels have Kumagai and Oba's correction (Phys. Rev. B 89, 195205), and count from that method's own band edges. The ions beyond the cell are added, as a second vibration that a point charge displaces, to the relaxation energies, Huang–Rhys factors, light, barriers and cross-sections. Cross-sections follow Alkauskas, Yan and Van de Walle (Phys. Rev. B 90, 075202), on each method's anharmonic curves. All take HSE06's electron–phonon coupling with the bands within 26 meV of the edge, uncorrected for the cell's charge, and a point charge's Sommerfeld factor at HSE06's harmonic mean mass. That analysis is by our own code. There is no spin–orbit coupling, dispersion term, vibrational entropy or narrowing of the gap by vibrations.", "lab_check": {"result": "This kind missed most of the marks that were set before it was compared with measurements. Only its levels passed. The figures are HSE06's, mostly for Si, Ge and GaN, and no gate oxide or silicon nitride was checked.", "levels": "Passed in HSE06 and DD-r²SCAN, and missed in the other two. 55 of 57 were found, and missed by 0.13 eV on average (10% of the gap), and by up to 0.67. DD-r²SCAN's missed by 0.13, HISS's by 0.18 and r²SCAN's by 0.28. Differences within a host missed by 0.14 eV, which is 90% of their mean size, though those over 0.2 eV had the right sign in 93% of pairs. The only three in oxides (Ga₂O₃ and ZnO) were all about 0.4 eV too shallow (34 to 71% of their depth). HSE06's gaps of GaN and AlN are 8% too narrow, and the other hybrids' 5 to 16% too wide. Oxides' gaps may be further off.", "relaxation_energies": "Missed. 20 were too large by 0.17 eV on average (53% of the measured mean), as an offset and not a factor, and the other hybrids' were larger still. In GaN about 0.07 eV of that comes from how the measured ones are defined. Changes within a host were good to 28%, and those over 0.1 eV had the right sign in 96% of pairs. Ten phonon energies were 37% too low, largely as they leave out the ions beyond the cell.", "light": "Missed. All 16 energies were too low, by 0.45 eV on average (17%; DD-r²SCAN's missed by 12% and HISS's by 11%) and by up to 1.3 in ZnO, though changes over 0.2 eV within a host all had the right sign. Ten widths in GaN were within 11% on average, but their order was unreliable.", "cross_sections": "Missed badly. 30 of 44 got a value. The 16 that release under three times their relaxation energy were off by a median factor of 10, and by up to 10⁵. The other 14 were off by a median factor of about 6,000, and by up to 10¹⁰ or more, nearly all too low, as were all 7 at attractive centres.", "barriers": "Missed. The cross-sections' own had a value for only 11, which missed by 0.02 eV on average, or as much as their size. Of the 16 classical barriers on the curves, 8 were under 0.1 eV, and the rest were 0.12 to 2.3 eV. So a high barrier or a small cross-section here doesn't show that the real capture is slow."}, "known_error": "A random sample, of 69 levels of 25 defects, was repeated in HSE06 in a cell about twice as large, at one k-point. In gaps over 2 eV the levels moved by 0.3% of the gap on average, the relaxation energies by 1.5% of their mean and the barriers by 5% of theirs. In narrower gaps those were 1.3%, 7% and 27%, the last mostly in a few cases. Cross-sections typically moved under twofold, but at worst by over 10⁵ (in Ge). By the later, fuller set of those repeats, about one in nine distances between the minima, and one in seven Huang–Rhys factors, moved by 10% or more. Searching 26 crossings in all coordinates changed their barriers by about 20% of their mean, and lowered 5 by over 0.1 eV. In a small cell, VASP's HSE06 repeated 172 sums of the two relaxation energies to 0.3% of their mean in the wider gaps, and to 0.5% in the narrower. In one more it ended in another electronic state, and was 55% higher. A barrier that rests on an extended curve is rough. Searching 61 defects again, with three times the random moves, found a lower state at 7 of their 183 stable charges (4%).", "definitions": "Q is the mass-weighted distance along the straight line from the higher charge's minimum (x = 0) to the lower's (x = 1). A charge's relaxation energy is its energy at the other's structure above its own minimum. Its phonon energy is from the cell's curvature along Q about that minimum, and its Huang–Rhys factor counts the phonons in its relaxation. A barrier on the curves is the least classical energy at which the two states meet, with the carrier at its band's edge. Tunnelling or a crossing off the line can make a real activation energy far lower, and a repulsive centre's field adds to it. Marcus's is (released − λ)²/4λ, for the mean relaxation energy λ, where the two are within twofold. A capture is inverted if it releases more than the final charge's relaxation energy. Light's energies are vertical ones, between the level and that band's edge. They're given where they lie in the gap and both charges keep the carrier on the defect, and don't show that it glows. A width is at half height, for a Gaussian. It takes one vibration along the line for all those in the cell, and so is narrower than they would give wherever soft and stiff ones both take part. A cross-section is for direct capture by many phonons alone, into one final structure, and is the coefficient over √(3kT/m), with the density-of-states mass. It leaves out capture through excited or hydrogen-like states, other vibrations, Auger capture and light, so a real one can be far larger. The carrier is taken to be in its band, though many oxides trap holes by themselves. A host's atom between the sites, with an empty site beside it, has sometimes just swung aside by about 1 Å, with its bonds whole. A small v is a vacancy.", "notes_with_values_in_HSE06_unless_they_name_another_method": ["In this host HSE06 traps a hole with no defect, about 0.35 eV from its band's edge. So a defect binds one only by as much as its level is deeper than that.", "Some of these results are doubtful; see the notes after them."], "band_gap_eV": {"HSE06": 5.62, "DD-r²SCAN": 6.33, "HISS": 6.49, "r²SCAN": 4.47}, "level_above_valence_band_eV": {"HSE06": 1.03, "DD-r²SCAN": 1.46, "HISS": 1.6, "r²SCAN": 0.36}, "distance_between_the_minima_u½Å": {"HSE06": 3.21, "DD-r²SCAN": 3.3, "HISS": 3.37, "r²SCAN": 2.75}, "longest_move_of_an_atom_Å": {"HSE06": 0.21, "DD-r²SCAN": 0.21, "HISS": 0.23, "r²SCAN": 0.18}, "part_of_each_relaxation_energy_from_ions_beyond_the_cell_eV": 0.29, "states": [{"charge": 0, "net_spin_μB": 1, "structure_in_HSE06": "One Al lies 0.36 Å from a 7-fold site of Zr, with 6 O at 1.91 to 2.00 Å.", "relaxation_is_a_rough_one_from_an_extended_curve_in": "HSE06 and r²SCAN", "relaxation_energy_eV": {"HSE06": 1.29, "DD-r²SCAN": 1.37, "HISS": 1.57, "r²SCAN": 0.98}, "phonon_energy_meV": {"HSE06": 29, "DD-r²SCAN": 30, "HISS": 31, "r²SCAN": 28}, "Huang_Rhys_factor": {"HSE06": 38.0, "DD-r²SCAN": 40.0, "HISS": 45.0, "r²SCAN": 28.0}}, {"charge": -1, "net_spin_μB": 0, "structure_in_HSE06": "One Al lies on a 7-fold site of Zr, with 6 O at 1.90 to 2.12 Å.", "relaxation_energy_eV": {"HSE06": 1.51, "DD-r²SCAN": 1.55, "HISS": 1.63, "r²SCAN": 1.32}, "phonon_energy_meV": {"HSE06": 34, "DD-r²SCAN": 34, "HISS": 34, "r²SCAN": 36}, "Huang_Rhys_factor": {"HSE06": 39.0, "DD-r²SCAN": 41.0, "HISS": 43.0, "r²SCAN": 32.0}}], "electron_capture": {"reaction": "Al_Zr(0) + e⁻ → Al_Zr(-1)", "centre": "neutral", "energy_released_eV": {"HSE06": 4.59, "DD-r²SCAN": 4.87, "HISS": 4.9, "r²SCAN": 4.11}, "Marcus's_barrier_eV": {"HSE06": 1.81, "DD-r²SCAN": 1.99, "HISS": 1.7, "r²SCAN": 1.9}, "emitted_light_eV": {"HSE06": 3.08, "DD-r²SCAN": 3.32, "HISS": 3.27, "r²SCAN": 2.79}, "its_width_at_0_K_eV": {"HSE06": 0.58, "DD-r²SCAN": 0.58, "HISS": 0.59, "r²SCAN": 0.58}, "absorbed_light_that_frees_the_carrier_eV": {"DD-r²SCAN": 6.24, "HISS": 6.47}, "doubts_on_the_cross_section": "In HSE06 the capture releases over three times its relaxation energy, where one vibration gives far too little, and other routes usually take over.", "direct_multiphonon_cross_section_at_300_K_cm²": {"HSE06": "under 1e-24", "DD-r²SCAN": "under 1e-24", "HISS": "under 1e-24", "r²SCAN": "under 1e-24"}, "in_HSE06": {"coupling_eV_per_u½Å": 0.0078, "coupling_taken_at": "Al_Zr(0)", "Sommerfeld_factor_at_300_K": 1.0}}, "hole_capture": {"reaction": "Al_Zr(-1) + h⁺ → Al_Zr(0)", "centre": "attractive", "energy_released_eV": {"HSE06": 1.03, "DD-r²SCAN": 1.46, "HISS": 1.6, "r²SCAN": 0.36}, "barrier_rests_on_an_extended_curve_in": "HSE06, DD-r²SCAN and r²SCAN", "barrier_on_the_curves_eV": {"HSE06": 0.02, "DD-r²SCAN": 0.0, "HISS": 0.0}, "Marcus's_barrier_eV": {"HSE06": 0.02, "DD-r²SCAN": 0.0, "HISS": 0.0, "r²SCAN": 0.14}, "emitted_light_eV": {"DD-r²SCAN": 0.09}, "absorbed_light_that_frees_the_carrier_eV": {"HSE06": 2.54, "DD-r²SCAN": 3.01, "HISS": 3.23, "r²SCAN": 1.68}, "doubts_on_the_cross_section": "A value over 1.7e-14 cm² passes what s-wave scattering allows at 300 K, so it only shows that the capture is very fast.", "direct_multiphonon_cross_section_at_300_K_cm²": {"HSE06": 1.4e-13, "DD-r²SCAN": 2.8e-13, "HISS": 2.6e-13, "r²SCAN": 3.3e-15}, "its_range_among_the_hybrids_in_decades": 0.3, "in_HSE06": {"coupling_eV_per_u½Å": 0.029, "coupling_taken_at": "Al_Zr(0)", "Sommerfeld_factor_at_300_K": 9.0, "coefficient_at_300_K_cm³_per_s": 1e-06, "cross_section_cm²": {"150 K": 2.9e-13, "450 K": 8.9e-14}, "its_activation_energy_near_300_K_eV": -0.03}}, "agreement_between_methods": {"the_level_lies": {"in the gap's lower half": "HSE06, DD-r²SCAN, HISS and r²SCAN"}, "the_lower_barrier_on_the_curves_is": {"the hole's": "HSE06, DD-r²SCAN, HISS and r²SCAN"}, "the_electron's_capture_is": {"inverted": "HSE06, DD-r²SCAN, HISS and r²SCAN"}, "the_hole's_capture_is": {"not inverted": "HSE06 and r²SCAN", "inverted": "DD-r²SCAN and HISS"}, "range_of_λ_among_the_hybrids_as_percent_of_its_mean": 13}, "atoms_in_HSE06": {"orbital_that_takes_the_carrier": "By Löwdin's projections at x = 0.5 and one k-point, which can make like atoms differ, it has 68% on O4 (mostly p), 10% on O5 (mostly p) and 6% on O7 (mostly p), and 2% on the half of the atoms that is furthest from the defect.", "bonds_and_near_distances_that_change_most_Å_from_0_to_-1": ["Zr1–O4 2.473 → 2.180", "Hf1–O4 2.351 → 2.141", "O2–Al1 1.943 → 2.117", "O8–Hf1 2.210 → 2.349", "Zr1–O9 2.056 → 2.156", "O7–Zr2 2.261 → 2.167"], "columns": "atom | place at x = 0, in Å from the defect's middle | move to x = 1, in Å | moments at x = 0 and 1, in μB | Bader charges likewise", "nearest_atoms": ["Al1 | 0.00 0.00 0.00 | 0.07 -0.18 -0.08 | 0.01 0.00 | 2.59 2.58", "O1 | -0.32 -1.05 1.57 | -0.01 -0.03 -0.02 | 0.01 0.00 | -1.47 -1.48", "O2 | -1.05 1.26 1.04 | 0.01 -0.01 -0.01 | 0.00 0.00 | -1.46 -1.43", "O3 | 1.49 0.91 0.88 | 0.03 -0.04 -0.01 | 0.00 0.00 | -1.47 -1.47", "O4 | 0.99 -1.42 -0.94 | 0.09 -0.16 0.01 | 0.77 0.00 | -0.94 -1.48", "O5 | -1.43 -1.06 -0.89 | -0.07 0.00 -0.02 | 0.10 0.00 | -1.39 -1.44", "O6 | -0.67 1.22 -1.43 | 0.04 -0.05 -0.02 | 0.00 0.00 | -1.47 -1.47", "O7 | 3.65 -1.06 -0.99 | 0.12 0.01 0.00 | 0.05 0.00 | -1.34 -1.37", "Hf1 | 0.57 -2.74 -2.83 | 0.03 0.08 0.13 | 0.00 0.00 | 2.78 2.78", "Zr1 | 2.94 -2.74 -0.17 | -0.10 0.09 -0.05 | 0.00 0.00 | 2.73 2.73", "Zr2 | 5.53 -0.06 -0.24 | 0.02 0.00 -0.01 | 0.00 0.00 | 2.74 2.74", "O8 | -1.00 -3.74 -4.03 | -0.01 -0.01 0.00 | 0.00 0.00 | -1.39 -1.39", "O9 | 4.26 -3.75 1.03 | -0.02 0.02 -0.02 | 0.00 0.00 | -1.38 -1.39"]}, "curves_in_HSE06": {"columns": "x | Q in u½Å | the cell's energy in eV above its own minimum, of Al_Zr(0) | of Al_Zr(-1). Brackets mark a point that the curve leaves out, as one charge's electrons are changing their state there or before it, and a dash one that wasn't obtained.", "points": ["-1.54 | -4.95 | 2.616 | 7.028", "-1.15 | -3.67 | 1.410 | 5.100", "-0.76 | -2.42 | 0.604 | 3.505", "-0.37 | -1.18 | 0.142 | 2.198", "0.00 | 0.00 | 0.000 | 1.222", "0.25 | 0.80 | 0.065 | 0.709", "0.50 | 1.60 | 0.257 | 0.326", "0.75 | 2.40 | 0.567 | 0.085", "1.00 | 3.21 | (0.935) | 0.000", "1.62 | 5.21 | – | 0.623", "1.92 | 6.14 | – | 1.427", "2.20 | 7.06 | – | 2.632"]}, "host_crystal": {"primitive_cell_Å": ["0.0000 5.0511 0.0000", "-0.0077 0.0000 5.0781", "5.2654 0.0000 -0.0080"], "supercell_matrix": [[-2, 1, -1], [1, -2, -1], [-1, -2, 1]], "nearest_image_Å": 12.5, "means_over_directions_in_r²SCAN": {"optical_permittivity": 4.88, "static_permittivity": 23.6, "mean_longitudinal_optical_phonon_meV": 83}, "masses_of_one_band_and_valley_in_HSE06": {"electron": {"density_of_states": 1.8, "harmonic_mean": 1.8}, "hole": {"density_of_states": 2.5, "harmonic_mean": 1.7}}}, "notes_on_the_results": {"notes_with_values_in_HSE06_unless_they_name_another_method": ["The search for starts, in HSE06 or r²SCAN, met a state well under its own lowest Al_Zr(0), at this charge or another, in which the host had rearranged further or another defect had formed. That state wasn't taken as a start."]}, "run_times": ["HSE06 relaxation and search for lower electronic states in our DFT code, 3 runs (144 atoms): 27 to 37 s each on one H100.", "HSE06 in our DFT code: both charges' relaxations, the points of both curves, and the searches for lower electronic states (144 atoms): 209 s on one H100.", "HSE06 relaxation of the perfect supercell, and band edges in the primitive cell, in our DFT code (144 atoms): 24 s on one H200.", "HSE06 electron–phonon couplings with the band edges in our DFT code (144 atoms): 167 s on one H100.", "DD-r²SCAN in our DFT code: both charges' relaxations, the points of both curves, and the searches for lower electronic states (144 atoms): 269 s on one H100.", "DD-r²SCAN relaxation of the perfect supercell, and band edges in the primitive cell, in our DFT code (144 atoms): 24 s on one H200.", "HISS in our DFT code: both charges' relaxations, the points of both curves, and the searches for lower electronic states (144 atoms): 289 s on one H100.", "HISS relaxation of the perfect supercell, and band edges in the primitive cell, in our DFT code (144 atoms): 34 s on one H200.", "r²SCAN in our DFT code: both charges' relaxations, the points of both curves, and the searches for lower electronic states (144 atoms): 1,098 s on 32 vCPUs (AMD EPYC 9755).", "r²SCAN relaxation of the perfect supercell, and band edges in the primitive cell, in our DFT code (144 atoms): 17 s on 32 vCPUs (AMD EPYC)."]}